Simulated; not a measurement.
{"formula": "Tl2CrUS4", "space_group": "P2/m", "property": "magnetic ground state among collinear orders", "method": {"name": "r²SCAN", "program": "dft", "known_error": "On compounds of Ce, Yb and the actinides in our tests, it told rightly whether a magnet has a net moment or is an antiferromagnet in 29 of 41, and gave moments to 30 of 43 that have no magnetic order. Its competing phases and elements may have used any of our builds. Put on one zero, their energies agreed within 0.13 meV per atom in nine of ten, but about one magnetic run in fifty ended in another state."}, "notes": ["The moments are spins alone, and a site's is that within a sphere whose radius is about 0.4 of its atom's shortest bond.", "A label such as Tl2 counts that element's sites, in the structure's order.", "The values with spin–orbit coupling rest on a further run, with no atom moved and the spins started along c. All the others leave it out. A small change in an actinide's spin doesn't show that the coupling matters little.", "The polarisation is averaged over about 0.1 eV.", "A partly filled 5f shell has several states in r²SCAN, and a calculation can end in one that is up to 0.1 eV per atom above the lowest, with another gap and another ranking of the magnetic orders.", "The moments on uranium are the spins alone, without the orbital moment, which opposes the spin and is usually as large or larger. The real moments on uranium, and their order, may be quite different, or they may vanish.", "Without a U, r²SCAN can turn an insulating sulfide or selenide with moments into a metal, as r²SCAN did GaV₄S₈ in our tests, though most such metals had no gap in HSE06 either.", "r²SCAN can give a metal moments that are too large, or that the real one lacks, and can choose the wrong order."], "caution": "Some of these results are doubtful; see the notes after them.", "values": {"magnetic_order": "ferromagnetic", "kind_of_order_is_decided_in_this_method": true, "net_moment_μB_per_formula_unit": 6.0, "magnetisation_T": 0.36, "site_moments_μB": {"Tl2": 0.03, "Cr": 3.28, "U": 2.09, "S1": -0.09, "S2": -0.05}, "spin_polarisation_at_fermi_level_percent": 99, "whole_band_gap_of_the_insulating_spin_eV": 1.46, "with_spin_orbit": {"sizes_of_spin_moments_μB": {"Cr": 3.28, "U": 1.93}, "net_spin_moment_μB_per_formula_unit": 5.85}, "without_it_on_the_same_k_points": {"sizes_of_spin_moments_μB": {"Cr": 3.26, "U": 2.12}, "net_spin_moment_μB_per_formula_unit": 6.0}, "list_of_orders": [{"order": "parallel spins", "energy_meV_per_magnetic_atom": 0}, {"order": "spins opposed in none of the Cr–U pairs at 3.80 Å, none of the Cr–Cr pairs at 3.90 Å and half at 7.92 Å", "energy_meV_per_magnetic_atom": 7.9}, {"order": "spins opposed in none of the Cr–U pairs at 3.80 Å, none of the Cr–Cr pairs at 3.90 Å and all at 7.92 Å", "energy_meV_per_magnetic_atom": 14.7}, {"order": "Cr opposed to U (spins opposed in all of the Cr–U pairs at 3.80 Å, none of the Cr–Cr pairs at 3.90 Å and none at 7.92 Å)", "energy_meV_per_magnetic_atom": 85}]}, "structure": {"cell": {"a": 6.528, "b": 3.897, "c": 7.922, "beta": 106.11}, "sites": [["Tl", "1a", 0, 0, 0], ["Tl", "1e", 0.5, 0.5, 0], ["Cr", "1f", 0, 0.5, 0.5], ["U", "1g", 0.5, 0, 0.5], ["S", "2m", 0.2102, 0, 0.6824], ["S", "2n", 0.2465, 0.5, 0.3055]], "relaxed_in": "r²SCAN", "starting_structure": "a calculated one from the Alexandria database"}, "ground_state": {"method": "r²SCAN", "program": "dft", "energy_above_hull_meV_per_atom": 64}, "notes_on_the_results": {"notes": ["By their coarse meshes of k-points, the list's energies can be several meV off.", "This is the lowest state found from 11 collinear starts. The list's distances and energies, per Cr or U atom, are from rougher runs with fewer k-points, on the structure relaxed from parallel spins. With the two compared states relaxed and with the full k-points, the best other state of short period (spins opposed in none of the Cr–U pairs at 3.80 Å, none of Cr–Cr at 3.90 Å and all at 7.92 Å) lies 17.6 meV per Cr or U atom higher. An order that turns over less often, as with two layers up and two down, or unevenly, as with one spin in four, lies closer to parallel spins, at +7.1 meV per Cr or U atom with the full k-points, but isn't counted as the best other state. The list leaves out further states, from +49 up.", "It is a half-metal, with its gap in the minority spin. r²SCAN puts the filled 5f levels of uranium too high and the empty ones too low, which can close a gap, and then makes its magnetic order and spin polarisation unreliable."]}}